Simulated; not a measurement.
{"subject": "a clean grain boundary", "material": "Mo (bcc)", "boundary": "Σ83 (992)[1-10] symmetric tilt boundary", "method": "Plane-wave PAW DFT in our DFT code, at 0 K, without vibrations or spin–orbit coupling. The cell is a periodic bicrystal of 100 atoms, with two equivalent boundaries about 12 Å apart. r²SCAN relaxed its atoms (to 0.01 eV/Å, from a shaken start in place of the program's test for saddles) and its third vector, with the other two held at r²SCAN's bulk lattice. The boundary's energy is the bicrystal's excess over the perfect crystal, on the same k-points in the plane. The work of separation is the energy to part one boundary into two faces in the same repeat, so it has no plastic work and no larger reconstruction. The faces are as the cut leaves them, and may keep part of the boundary. r²SCAN relaxed the faces on a coarser mesh, and their energy is on the bicrystal's. The values in PBEsol and RPBE are single points on r²SCAN's structures, scaled evenly to each method's own bulk volume. The bicrystal's mesh has 56 k-points, a Gaussian smearing of 0.15 eV is extrapolated to none, and the smooth cutoff's middle is 450 eV in r²SCAN, 450 eV in PBEsol and 450 eV in RPBE. The search for lower electronic states was on for these energies.", "search": "Potentials only proposed the structures. 1,223 trials, many with annealing, varied the grains' slide and the boundary's number of atoms, in repeats of up to 2 coincidence cells. Most ran on the learned potential NEP89, and the learned potential PET-MAD ranked the best. The first two searches, which were independent, ended on the same energy. r²SCAN relaxed 4 candidates, and this is the lowest that ended soundly, or the simplest within 0.003 J/m² plus 0.7% of it. The cut is the weakest that the potential found among 99 flat and wavy ones, with the two weakest compared in r²SCAN.", "lab_check": "This sort missed its lab check, of clean boundaries in metals. The median of three of our higher-energy boundaries stood for a polycrystal. The energies were measured hot, and ours are at 0 K. Works of separation are unchecked.", "our_tests": "These are of samples from all our crystals. Of 62 boundaries searched again, about three times as long and from other seeds, 4 fell by 3 to 5% in energy and no other by over 1%. In 30, grains 1.7 times as thick changed the energy by 1.3% on average (at most 6.5%), and the excess volume by 0.03 Å (10% of its mean). Relaxing 13 again, with no symmetry and the program's own tolerances and test for saddles, left 12 within 0.5%, while one grain of the other transformed. On six, VASP's r²SCAN was within 3% of our DFT code's in the work of separation, and in the energy within 4%, or 0.003 J/m² for a twin of 0.02.", "geometry": {"relation": "The upper grain is the lower one turned by 180° about the boundary's normal.", "disorientation_deg": 17.9, "lower_grain's_directions": {"x": "[1-10]", "y": "[11-9]"}, "r²SCAN_lattice_constants_A": [3.151, 3.151, 3.151], "in_series": ["symmetric tilt about [1-10], at 162.1° (the tilt angle, which is 0° on (001))"]}, "boundary_energy_J_m2": {"r²SCAN": 1.888, "PBEsol": 1.859, "RPBE": 1.701}, "work_of_separation_J_m2": {"r²SCAN": 4.53, "PBEsol": 4.79, "RPBE": 3.89}, "agreement": "The methods agree on the sign of the boundary's energy, and span 10% of r²SCAN's value. The methods agree on the sign of the work of separation, and span 20% of r²SCAN's value.", "r²SCAN_form": {"about": "A bond joins atoms within 3.8 Å. An atom is disturbed if its nearest shells, of twelve or more atoms, lie, as a root mean square, over a tenth of the shortest bond from their places in either grain. A hole's radius is the distance from its middle to the nearest nucleus. Counts are for one boundary.", "excess_volume_A3_per_A2": 0.19, "repeat_in_coincidence_cells": 1, "repeat's_area_A2": 64.0, "the_boundary's_plane_is": "a glide plane", "disturbed_atoms_per_nm2": 31.3, "net_bonds_missing_per_nm2": 3.1, "bonds_cut_in_separation_per_nm2": 59.4, "shortest_distances_A": {"bicrystal": {"Mo–Mo": 2.39}, "bulk": {"Mo–Mo": 2.73}}, "roomiest_hole's_radius_A": {"bicrystal": 2.09, "bulk": 1.76}}, "r²SCAN_sites": {"about": "The 12 most disturbed of the boundary's unlike sites, and then the bulk's.", "columns": ["element", "height_over_the_boundary_A", "in_each_repeat", "bonds", "shortest_bond_A", "mean_bond_A", "voronoi_volume_A3", "bader_charge_e"], "rows": [["Mo", 1.54, 2, 12, 2.39, 2.83, 14.8, -0.19], ["Mo", 0.43, 2, 13, 2.39, 2.93, 15.8, -0.08], ["Mo", 1.66, 2, 13, 2.57, 2.86, 15.5, 0.01], ["Mo", 0.7, 2, 16, 2.68, 3.13, 17.9, 0.08], ["Mo", 1.87, 2, 15, 2.67, 3.06, 17.5, 0.01], ["Mo", 0.53, 2, 13, 2.57, 2.87, 15.4, -0.06], ["Mo", 1.73, 2, 14, 2.72, 2.96, 16.5, -0.03], ["Mo", 1.71, 2, 14, 2.67, 2.9, 15.5, 0.01], ["Mo", 2.27, 2, 14, 2.66, 2.98, 17.2, 0.08], ["Mo", 0.61, 2, 14, 2.67, 2.95, 16.3, 0.04], ["Mo", 3.26, 2, 14, 2.49, 2.92, 15.4, -0.03], ["Mo", 2.69, 2, 14, 2.48, 2.91, 15.5, 0.04], ["Mo", "bulk", null, 14, 2.73, 2.91, 15.6, 0.0]]}, "r²SCAN_other_forms": [{"repeat_in_coincidence_cells": 1, "boundary_energy_J_m2": 1.89, "excess_volume_A3_per_A2": 0.23}, {"repeat_in_coincidence_cells": 1, "boundary_energy_J_m2": 1.927, "excess_volume_A3_per_A2": 0.24}], "r²SCAN_structure": {"about": "The relaxed bicrystal, in Cartesian Å. One boundary lies at z = 12.42, and the other at about 0.", "cell": [[4.456, 0.0, 0.0], [0.0, 14.352, 0.0], [0.0, 0.0, 24.838]], "atoms": ["Mo 3.34 5.54 0.43", "Mo 1.11 4.02 0.53", "Mo 3.34 2.48 0.61", "Mo 1.11 0.99 0.70", "Mo 3.34 14.07 1.54", "Mo 1.11 12.54 1.66", "Mo 3.34 10.97 1.71", "Mo 1.11 9.42 1.73", "Mo 3.34 7.79 1.87", "Mo 1.11 6.23 2.27", "Mo 3.34 4.52 2.69", "Mo 1.11 3.00 2.92", "Mo 3.34 1.52 3.26", "Mo 1.11 14.34 3.58", "Mo 3.34 12.75 3.83", "Mo 1.11 11.21 3.92", "Mo 3.34 9.63 4.01", "Mo 1.11 8.08 4.18", "Mo 3.34 6.54 4.47", "Mo 1.11 4.97 4.79", "Mo 3.34 3.41 5.12", "Mo 1.11 1.87 5.44", "Mo 3.34 0.31 5.76", "Mo 1.11 13.11 5.99", "Mo 3.34 11.54 6.15", "Mo 1.11 9.99 6.27", "Mo 3.34 8.42 6.43", "Mo 1.11 6.87 6.66", "Mo 3.34 5.31 6.97", "Mo 1.11 3.77 7.30", "Mo 3.34 2.21 7.63", "Mo 1.11 0.64 7.95", "Mo 3.34 13.45 8.24", "Mo 1.11 11.90 8.41", "Mo 3.34 10.32 8.50", "Mo 1.11 8.77 8.58", "Mo 3.34 7.19 8.84", "Mo 1.11 5.66 9.16", "Mo 3.34 4.18 9.50", "Mo 1.11 2.66 9.73", "Mo 3.34 0.95 10.15", "Mo 1.11 13.74 10.55", "Mo 3.34 12.11 10.69", "Mo 1.11 10.56 10.71", "Mo 3.34 8.99 10.76", "Mo 1.11 7.46 10.88", "Mo 3.34 6.19 11.71", "Mo 1.11 4.69 11.81", "Mo 3.34 3.15 11.89", "Mo 1.11 1.64 11.99", "Mo 1.11 8.81 12.85", "Mo 3.34 10.33 12.95", "Mo 1.11 11.87 13.03", "Mo 3.34 13.36 13.12", "Mo 1.11 0.28 13.95", "Mo 3.34 1.81 14.08", "Mo 1.11 3.38 14.13", "Mo 3.34 4.94 14.15", "Mo 1.11 6.56 14.29", "Mo 3.34 8.13 14.69", "Mo 1.11 9.83 15.11", "Mo 3.34 11.35 15.33", "Mo 1.11 12.84 15.68", "Mo 3.34 0.01 16.00", "Mo 1.11 1.60 16.25", "Mo 3.34 3.15 16.34", "Mo 1.11 4.72 16.43", "Mo 3.34 6.27 16.59", "Mo 1.11 7.82 16.89", "Mo 3.34 9.38 17.21", "Mo 1.11 10.94 17.54", "Mo 3.34 12.49 17.86", "Mo 1.11 14.05 18.18", "Mo 3.34 1.25 18.41", "Mo 1.11 2.81 18.57", "Mo 3.34 4.36 18.69", "Mo 1.11 5.93 18.85", "Mo 3.34 7.48 19.08", "Mo 1.11 9.04 19.39", "Mo 3.34 10.58 19.72", "Mo 1.11 12.15 20.05", "Mo 3.34 13.71 20.37", "Mo 1.11 0.91 20.66", "Mo 3.34 2.45 20.82", "Mo 1.11 4.03 20.92", "Mo 3.34 5.58 21.00", "Mo 1.11 7.17 21.26", "Mo 3.34 8.69 21.57", "Mo 1.11 10.17 21.92", "Mo 3.34 11.70 22.15", "Mo 1.11 13.40 22.57", "Mo 3.34 0.62 22.97", "Mo 1.11 2.24 23.11", "Mo 3.34 3.80 23.13", "Mo 1.11 5.37 23.18", "Mo 3.34 6.90 23.30", "Mo 1.11 8.17 24.13", "Mo 3.34 9.66 24.22", "Mo 1.11 11.20 24.31", "Mo 3.34 12.71 24.41"]}, "run_times": ["search for the boundary's low forms, on the learned potential NEP89 (in LAMMPS) and the learned potential PET-MAD, 2 runs: 480 to 499 s each on 16 vCPUs (AMD EPYC, Intel Xeon).", "r²SCAN relaxation of the bulk, in our DFT code (1 atoms): 12 s on 16 vCPUs (AMD EPYC).", "r²SCAN relaxation of one form of the boundary, with single points of it and of the perfect crystal, in our DFT code, 3 runs (100 to 104 atoms): 368 to 722 s each on 16 vCPUs (AMD EPYC, Intel Xeon).", "r²SCAN relaxation of one form of the boundary, with single points of it and of the perfect crystal, in our DFT code (202 atoms): 1,169 s on 32 vCPUs (AMD EPYC).", "r²SCAN single points of the bicrystal and the perfect crystal, in our DFT code, 3 runs (100 to 104 atoms): 611 to 1,259 s each on 32 vCPUs (AMD EPYC, Intel Xeon).", "search for the weakest cut, on the learned potential PET-MAD (100 atoms): 83 s on 16 vCPUs (AMD EPYC).", "r²SCAN relaxation and single point of the cleaved cell, in our DFT code, 2 runs (100 atoms): 843 to 1,230 s each on 32 vCPUs (AMD EPYC).", "PBEsol relaxation of the bulk, in our DFT code (1 atoms): 13 s on 16 vCPUs (AMD EPYC).", "PBEsol single points of the bicrystal and the perfect crystal, in our DFT code (100 atoms): 512 s on 16 vCPUs (AMD EPYC).", "PBEsol single point of the cleaved cell, in our DFT code (100 atoms): 660 s on 32 vCPUs (AMD EPYC).", "RPBE relaxation of the bulk, in our DFT code (1 atoms): 13 s on 16 vCPUs (AMD EPYC).", "RPBE single points of the bicrystal and the perfect crystal, in our DFT code (100 atoms): 644 s on 16 vCPUs (Intel Xeon).", "RPBE single point of the cleaved cell, in our DFT code (100 atoms): 632 s on 32 vCPUs (AMD EPYC)."]}